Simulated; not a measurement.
{"material": "amorphous SiO₂/largely crystalline HfO₂ with an oxide layer of 75% Sr and 25% Mo", "family": "dipole layers between amorphous silica and largely crystalline hafnia", "design": {"dopant": "Sr", "codopant": "Mo", "share": 25}, "added_cations_1e14_per_cm2": {"Mo": 1.81, "Sr": 5.44}, "method": "Learned potentials made this structure. NEP89 quenched the two films, and PET-MAD relaxed them, and then, with every mass set to 25 u, melted the middle of the stack at 5000 K, held it at 3200 K for 4.5 ps, cooled it to 1400 K in 9 ps and then to 100 K, and relaxed it. r²SCAN at 500 eV (PAW, Γ point, dipole correction) then relaxed it for up to 12 steps, towards 0.12 eV/Å. Atoms tagged 0 stayed where the potentials put them, and those tagged 2 moved as one body. The undoped stacks' and crystalline oxides' values were calculated beforehand in the DFT code, with the same PAW files. A threshold shift is the vacuum step of a blank, which is the same stack with a layer of HfO₂, less this stack's.", "check_against_measurements": "This method missed its check: for six elements, differences between mean shifts were 0.32 V off, where 0.25 was allowed and predicting no change gives 0.44. That supports a large change's direction, and not its size. The other quantities are unchecked. No measured shift was compared for Mo. Measured with Sr alone, in other stacks: the most negative of five caps of unknown dose (Kirsch et al., Applied Physics Letters, 2008), whose shifts were 0.25 to 0.6 V in size (Sivasubramani et al., VLSI Symposium 2007).", "limits": "There is no silicon channel, gate metal or fixed charge, and the layer was put at the interface by hand. The potentials have no explicit long-range electrostatics. PET-MAD's energies favour large dipoles more than r²SCAN's do, so it probably exaggerates differences between layers. The slab's free faces can set its gap. The melt's height is fixed by an assumed volume for each oxide, which the added thickness mostly repeats.", "note": "This is one small glass. Its step scatters from glass to glass by 0.6 to 1.2 V, depending on the layer, so only the mean of many is a prediction. A state's shares are as the DFT code divides it among the atoms, and another division would give other shares.", "zero_of_the_shifts": "The blank only adds HfO₂ to HfO₂, which should shift nothing, yet its vacuum step lies 0.26 ± 0.05 V from that of the stack with no layer, for an unknown cause. So the zero of these shifts is unsure by about that much, and those from the blank were mostly more negative than the measured ones.", "threshold_shift_of_all_cells_V": {"mean": -0.851, "standard_error": 0.081, "cells": 127, "mean_from_the_stack_with_no_layer": -0.588}, "r2SCAN": {"vacuum_step_hafnia_less_silica_eV": -1.043, "slab_gap_eV": 2.078, "highest_filled_state_shares": {"O": 0.95, "Si": 0.03, "Hf": 0.0, "Mo": 0.0, "Sr": 0.01}, "lowest_empty_state_shares": {"O": 0.39, "Si": 0.01, "Hf": 0.02, "Mo": 0.58, "Sr": 0.0}, "threshold_shift_V": -0.45, "largest_force_left_eV_per_angstrom": 0.109, "dopants": {"Mo": {"effective_coordination_number": 4.23, "oxygen_bond_angstrom": 1.81, "share_of_its_oxygens_on_Si": 0.1, "share_of_its_oxygens_on_Hf": 0.6}, "Sr": {"effective_coordination_number": 4.69, "oxygen_bond_angstrom": 2.5, "share_of_its_oxygens_on_Si": 0.45, "share_of_its_oxygens_on_Hf": 0.41}}, "Si_O_Si_bridges": 44, "oxygens_on_one_Si": 8, "O_O_bonds": 0}, "HSE06_on_that_structure": {"vacuum_step_hafnia_less_silica_eV": -1.187, "slab_gap_eV": 3.172}, "structure_from_the_learned_potentials": {"cell_angstrom": [10.5, 10.5, 30.0], "elements": "O Si Si O O Si Si O O Si O O Si O O O O O Si O O O O O O O O O Si O O Si O O O Si Si O O O Si O O O Si O O Si O O Si Si Si O Si O O O O Si O O Si Si Si O Si Si O O O O Hf Hf O Hf Hf O O O Hf Hf O O O O O O O O O O Hf O O O Hf Hf Hf O O O O O O Hf O Hf O O O O O O O O O Hf Hf Hf O O O Hf O O O Hf O O Hf Hf Hf O O Hf O O Hf O O Hf O Hf O O Mo O O O Sr Mo O O O O O Sr Sr Sr O Sr O Sr", "tags": "10001011111010010011000010101010111011110000100001011100011010100010011012111211221212221212222112122111222112121122222121111112121121222211112211111111111111111111", "positions_angstrom": [[1.194, 8.838, 10.199], [2.773, 7.508, 6.307], [5.548, 6.995, 7.111], [3.584, 1.217, 8.052], [1.804, 0.334, 12.084], [3.217, 6.475, 8.817], [10.407, 5.01, 10.835], [2.407, 2.144, 10.05], [3.522, 10.212, 10.204], [3.3, 6.948, 11.962], [8.336, 2.51, 9.34], [2.497, 7.604, 7.906], [2.793, 1.264, 13.088], [8.548, 8.969, 6.149], [0.393, 4.509, 6.885], [3.065, 8.563, 12.085], [6.854, 7.806, 7.623], [10.115, 5.268, 9.248], [3.639, 1.218, 9.608], [4.881, 6.751, 12.32], [9.142, 8.653, 8.719], [6.147, 5.694, 6.349], [2.276, 0.732, 5.919], [8.913, 0.657, 7.686], [1.356, 4.323, 10.913], [10.33, 0.14, 5.542], [2.202, 1.261, 14.551], [8.212, 4.478, 7.593], [8.584, 0.158, 11.089], [4.796, 1.503, 5.769], [9.209, 4.057, 11.357], [2.027, 4.667, 6.839], [3.021, 6.675, 10.389], [3.683, 8.255, 16.388], [5.064, 1.888, 10.022], [0.05, 9.358, 9.139], [5.366, 3.502, 9.812], [0.324, 4.803, 14.227], [8.165, 9.554, 12.119], [4.287, 0.651, 13.1], [6.69, 4.342, 7.05], [7.545, 0.778, 5.425], [4.416, 7.71, 6.155], [2.776, 3.269, 6.429], [5.72, 6.978, 13.743], [5.593, 3.934, 8.192], [2.401, 5.958, 5.871], [9.656, 5.201, 7.701], [9.346, 6.672, 7.09], [5.836, 8.567, 14.003], [8.824, 0.057, 6.154], [2.654, 3.418, 11.029], [2.27, 9.62, 11.145], [0.26, 7.452, 14.239], [1.202, 10.078, 6.247], [2.55, 5.073, 8.327], [4.798, 6.534, 8.471], [10.442, 6.23, 11.895], [4.032, 4.169, 10.476], [6.364, 1.635, 6.182], [6.655, 3.753, 10.779], [6.475, 1.238, 7.765], [8.115, 3.017, 10.87], [3.366, 1.736, 6.536], [7.773, 1.135, 8.748], [0.888, 9.844, 7.837], [0.702, 6.128, 13.411], [8.456, 7.984, 7.415], [6.737, 3.186, 5.937], [2.324, 6.18, 12.97], [7.369, 0.111, 9.929], [1.851, 8.677, 5.653], [4.738, 3.297, 20.492], [4.564, 2.16, 24.149], [4.295, 1.691, 19.448], [8.078, 3.26, 20.358], [1.089, 8.377, 20.419], [2.813, 1.011, 24.573], [8.042, 4.601, 18.835], [8.046, 1.831, 18.721], [2.811, 10.077, 23.045], [6.316, 10.075, 23.044], [4.413, 7.046, 18.694], [4.564, 3.412, 22.567], [4.619, 4.581, 19.001], [6.316, 8.703, 24.514], [9.814, 8.702, 24.525], [8.075, 8.664, 22.562], [4.65, 9.726, 18.875], [2.812, 6.264, 24.574], [6.283, 9.811, 20.904], [4.564, 0.688, 22.758], [9.811, 4.822, 23.05], [8.063, 5.94, 22.754], [6.315, 1.01, 24.572], [2.854, 7.142, 20.718], [8.074, 8.434, 20.411], [4.563, 7.41, 24.146], [2.774, 5.714, 19.241], [1.056, 8.664, 22.562], [8.066, 3.414, 22.565], [9.837, 7.317, 20.517], [6.238, 7.298, 20.6], [6.368, 0.808, 17.141], [1.063, 0.691, 22.756], [2.81, 4.823, 23.052], [4.562, 5.937, 22.759], [0.88, 3.314, 20.484], [6.39, 4.604, 20.882], [6.315, 3.452, 24.52], [9.716, 2.062, 20.663], [8.066, 0.691, 22.753], [2.809, 9.747, 20.86], [8.001, 7.12, 18.86], [1.063, 3.413, 22.57], [2.81, 8.703, 24.513], [6.314, 6.262, 24.572], [8.066, 2.158, 24.147], [6.314, 4.824, 23.049], [6.377, 5.898, 19.123], [4.565, 8.662, 22.562], [6.073, 6.145, 17.033], [0.984, 9.673, 18.818], [6.261, 0.582, 19.261], [8.104, 9.902, 19.022], [9.883, 9.802, 20.922], [9.767, 4.588, 20.867], [8.065, 7.41, 24.145], [1.213, 7.021, 18.822], [9.809, 3.45, 24.523], [9.888, 0.585, 19.29], [2.831, 0.365, 18.901], [1.06, 7.411, 24.146], [2.789, 4.271, 20.847], [9.81, 6.258, 24.574], [9.814, 10.072, 23.047], [9.814, 1.007, 24.575], [1.061, 5.939, 22.758], [4.524, 8.415, 20.418], [9.826, 6.237, 16.996], [6.424, 2.08, 20.654], [9.762, 5.938, 18.901], [2.814, 3.453, 24.525], [1.063, 2.157, 24.152], [8.329, 1.658, 11.751], [2.846, 0.817, 17.074], [8.15, 1.187, 16.672], [1.018, 4.493, 18.872], [2.846, 2.812, 12.5], [9.928, 0.039, 10.174], [5.606, 9.719, 11.833], [4.361, 6.643, 16.62], [9.962, 1.13, 17.261], [7.159, 6.305, 13.871], [8.357, 10.31, 15.622], [2.959, 5.614, 17.015], [1.357, 1.693, 19.43], [0.989, 7.909, 16.536], [4.45, 10.49, 15.476], [8.506, 8.409, 14.054], [4.668, 6.278, 14.853], [1.361, 2.535, 16.234], [8.128, 2.61, 15.686], [8.646, 5.018, 15.301]]}, "structure_after_r2SCAN": {"cell_angstrom": [10.5, 10.5, 30.0], "elements": "O Si Si O O Si Si O O Si O O Si O O O O O Si O O O O O O O O O Si O O Si O O O Si Si O O O Si O O O Si O O Si O O Si Si Si O Si O O O O Si O O Si Si Si O Si Si O O O O Hf Hf O Hf Hf O O O Hf Hf O O O O O O O O O O Hf O O O Hf Hf Hf O O O O O O Hf O Hf O O O O O O O O O Hf Hf Hf O O O Hf O O O Hf O O Hf Hf Hf O O Hf O O Hf O O Hf O Hf O O Mo O O O Sr Mo O O O O O Sr Sr Sr O Sr O Sr", "tags": "10001011111010010011000010101010111011110000100001011100011010100010011012111211221212221212222112122111222112121122222121111112121121222211112211111111111111111111", "positions_angstrom": [[1.195, 8.862, 10.219], [2.773, 7.508, 6.307], [5.548, 6.995, 7.111], [3.584, 1.217, 8.052], [1.873, 0.295, 12.173], [3.217, 6.475, 8.817], [10.42, 5.006, 10.826], [2.403, 2.104, 10.063], [3.529, 10.189, 10.208], [3.319, 6.888, 11.941], [8.338, 2.511, 9.335], [2.497, 7.604, 7.906], [2.926, 1.226, 13.137], [8.548, 8.969, 6.149], [0.393, 4.509, 6.885], [3.098, 8.505, 12.08], [6.854, 7.806, 7.623], [10.115, 5.268, 9.248], [3.645, 1.196, 9.612], [4.898, 6.623, 12.244], [9.142, 8.653, 8.719], [6.147, 5.694, 6.349], [2.276, 0.732, 5.919], [8.913, 0.657, 7.686], [1.343, 4.264, 10.94], [10.33, 0.14, 5.542], [2.442, 1.271, 14.639], [8.212, 4.478, 7.593], [8.59, 0.166, 11.087], [4.796, 1.503, 5.769], [9.192, 4.089, 11.345], [2.027, 4.667, 6.839], [2.997, 6.657, 10.376], [3.931, 7.721, 16.425], [5.066, 1.878, 10.011], [0.05, 9.358, 9.139], [5.358, 3.491, 9.81], [0.21, 4.772, 13.996], [8.184, 9.534, 12.091], [4.387, 0.54, 13.065], [6.69, 4.342, 7.05], [7.545, 0.778, 5.425], [4.416, 7.71, 6.155], [2.776, 3.269, 6.429], [5.766, 6.738, 13.668], [5.593, 3.934, 8.192], [2.401, 5.958, 5.871], [9.656, 5.201, 7.701], [9.346, 6.672, 7.09], [5.829, 8.323, 13.976], [8.824, 0.057, 6.154], [2.659, 3.373, 11.046], [2.297, 9.604, 11.181], [0.384, 7.41, 14.219], [1.202, 10.078, 6.247], [2.55, 5.073, 8.327], [4.798, 6.534, 8.471], [10.492, 6.299, 11.797], [4.016, 4.147, 10.462], [6.364, 1.635, 6.182], [6.648, 3.746, 10.772], [6.475, 1.238, 7.765], [8.115, 3.027, 10.861], [3.366, 1.736, 6.536], [7.773, 1.135, 8.748], [0.888, 9.844, 7.837], [0.72, 6.105, 13.322], [8.456, 7.984, 7.415], [6.737, 3.186, 5.937], [2.353, 6.105, 12.941], [7.372, 0.116, 9.929], [1.851, 8.677, 5.653], [4.796, 2.588, 20.426], [4.64, 1.401, 24.1], [4.306, 1.005, 19.369], [8.158, 2.542, 20.325], [1.15, 7.63, 20.386], [2.889, 0.253, 24.524], [8.134, 3.893, 18.804], [8.149, 1.141, 18.734], [2.887, 9.319, 22.997], [6.392, 9.317, 22.995], [4.512, 6.352, 18.671], [4.639, 2.654, 22.518], [4.693, 3.86, 18.915], [6.392, 7.944, 24.465], [9.89, 7.944, 24.476], [8.15, 7.906, 22.514], [4.737, 9.029, 18.861], [2.887, 5.506, 24.526], [6.359, 9.074, 20.869], [4.64, -0.07, 22.71], [9.887, 4.064, 23.001], [8.139, 5.182, 22.706], [6.39, 0.252, 24.523], [2.937, 6.403, 20.674], [8.132, 7.709, 20.362], [4.639, 6.652, 24.097], [2.87, 5.02, 19.156], [1.131, 7.906, 22.514], [8.142, 2.656, 22.517], [9.896, 6.585, 20.46], [6.321, 6.557, 20.56], [6.386, 0.315, 17.152], [1.138, -0.067, 22.708], [2.886, 4.065, 23.004], [4.638, 5.179, 22.711], [0.961, 2.597, 20.414], [6.455, 3.874, 20.822], [6.391, 2.694, 24.472], [9.815, 1.332, 20.621], [8.142, -0.067, 22.705], [2.867, 9.009, 20.803], [8.066, 6.421, 18.799], [1.138, 2.655, 22.521], [2.885, 7.945, 24.465], [6.389, 5.504, 24.524], [8.142, 1.4, 24.099], [6.389, 4.066, 23.0], [6.458, 5.179, 19.054], [4.64, 7.904, 22.514], [6.176, 5.478, 16.969], [1.016, 8.939, 18.799], [6.327, -0.127, 19.228], [8.141, 9.193, 18.975], [9.933, 9.068, 20.875], [9.869, 3.851, 20.814], [8.141, 6.652, 24.096], [1.293, 6.299, 18.792], [9.885, 2.692, 24.475], [9.931, -0.148, 19.248], [2.891, -0.395, 18.88], [1.136, 6.653, 24.098], [2.861, 3.556, 20.78], [9.886, 5.5, 24.526], [9.89, 9.314, 22.999], [9.889, 0.249, 24.526], [1.137, 5.18, 22.71], [4.614, 7.678, 20.376], [9.917, 5.626, 16.936], [6.471, 1.362, 20.597], [9.833, 5.245, 18.814], [2.889, 2.695, 24.476], [1.138, 1.399, 24.103], [8.34, 1.67, 11.746], [2.754, -0.162, 17.009], [8.162, 0.72, 16.651], [1.107, 3.748, 18.764], [2.942, 2.752, 12.495], [9.93, 0.054, 10.159], [5.647, 9.565, 11.8], [4.49, 6.07, 16.551], [9.943, 0.368, 17.194], [7.233, 6.113, 13.712], [8.193, 10.061, 15.359], [3.044, 5.079, 16.921], [1.407, 1.003, 19.27], [1.147, 7.328, 16.544], [4.521, 10.076, 15.401], [8.607, 8.17, 13.883], [4.81, 5.888, 14.748], [1.432, 1.85, 16.615], [8.229, 2.282, 15.91], [8.64, 4.638, 15.141]]}, "run_times": ["melt and quench of 2 cells with the learned potential PET-MAD, 64 runs (164 atoms): 2,013 to 4,847 s each on 4 vCPUs (AMD EPYC, Intel Xeon).", "r²SCAN relaxation, 128 runs (164 atoms): 104 to 1,006 s each on 16 vCPUs (AMD EPYC, Intel Xeon).", "HSE06 single point, 4 runs (164 atoms): 482 to 941 s each on 16 vCPUs (AMD EPYC, Intel Xeon)."]}